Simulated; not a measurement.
{"conductor": "Ta (bcc)", "grain_boundary": "asymmetric 40.5° boundary (5 -14 3)/(-5 -13 6) (Σ23)", "series": ["Asymmetric high-angle grain boundaries in Ta (bcc)", "The asymmetric 40.5° boundary (5 -14 3)/(-5 -13 6) (Σ23) in cubic conductors"], "method_of_the_energies": "Plane-wave PAW DFT in our DFT code, at 0 K, without vibrations or spin–orbit coupling. The periodic cell has 280 atoms, and two boundaries about 15 Å apart, which an inversion makes alike. r²SCAN relaxed its atoms (to 0.015 eV/Å, on a coarser mesh, and without the program's test for saddles) and its third vector. The energies are single points on a mesh of 12 k-points in the whole zone, in a single layer along the normal, with a Gaussian smearing of 0.15 eV extrapolated to none, and with the search for lower electronic states on. Those in PBEsol and RPBE are on r²SCAN's structures, scaled evenly to each method's own bulk volume. The plane waves fade out smoothly around 450 eV in r²SCAN, 450 eV in PBEsol and 450 eV in RPBE. The boundary's energy is the excess over the perfect crystal, on the same k-points in the plane, so that much of their error cancels.", "method_of_the_resistance": "Landauer transmission at zero bias between two semi-infinite perfect crystals, from plane-wave PAW DFT in our DFT code, in r²SCAN, PBEsol, LAK (the meta-GGA of Lebeda, Aschebrock and Kümmel) and PBEsol+SOC (with spin–orbit coupling), all on one structure. The junction's potential comes from a slab of 340 atoms, with about 11 Å or more of each crystal, k-points that span 38 Å or more, a Gaussian smearing of 0.1 eV and no search for lower electronic states. Each crystal's potential comes from a bulk run of its own. The plane waves fade out smoothly around 330 eV in r²SCAN, 300 eV in PBEsol, 570 eV in LAK and 300 eV in PBEsol+SOC. The conductance per area, G, is averaged over the electrons' energies at 300 K, with the atoms at rest, and is summed over 32 inequivalent k-points in r²SCAN, on a fixed mesh of 10×6. With G₁ and G₂ the perfect crystals' ballistic conductances, the specific resistance is 1/G − (1/G₁ + 1/G₂)/2, a formula that takes the arriving electrons' directions to be randomised. 1 fΩ m² is 10⁻¹⁵ Ω m². The junction is one boundary of the periodic cell, cut midway to the next on each side, and not relaxed again. The program's second, refined self-consistent run was left out. With 15 Å of each crystal a method lacked memory, so all were run again in this shorter slab, and the table of runs has both sets.", "structure_found_by": "Learned potentials only proposed the structures. 2 independent searches, and one more from their best, made 1,444 trials on the learned NEP89 and PET-MAD-XS, many with annealing, that varied the grains' slide and the boundary's number of atoms. The learned PET-MAD ranked the best. r²SCAN relaxed 5 candidates, and this is the lowest that ended soundly, as the relaxation's mesh ranked them. No larger repeat was tried, and the search kept the boundary to a layer about 10 Å thick.", "tests": "These tests began from our usual meshes, which have a single layer of k-points along the normal. We tested one randomly drawn high-angle boundary in each of nine conductors, in r²SCAN. Grains about 1.7 times as thick changed the energy by at most 3%. Outside MoSi2, they changed the resistance by 4% in Cu and by under 2% in the rest. In six, 18 Å of each crystal in place of 11, and a finer sum over k-points, each changed the resistance by under 1%. MoSi2's changed by 7% with a longer slab and by 2% with a finer sum. Searches twice as long, from other seeds, changed the energy by at most 1.9% for eight boundaries in elemental metals and eight in compounds, but two of their resistances by 5 and 9%. For one boundary each in CoAl, RhAl, IrAl, NiSi and NiSi2, 22 Å of each crystal in place of 15 changed the resistance by at most 0.4%, though a crystal's potential had strayed by up to 0.5 eV. On 15 ordered grain boundaries in 11 conductors, 25 Å of each crystal in the slab changed the resistance by at most 0.5%. As a second code, SIESTA with TBtrans repeated 21 of our smaller general boundaries and faults in PBEsol, on the same structures and by the same formula. Of those, 9 had guests, and all were drawn at random. Our DFT code's whole resistance differed from SIESTA's by a median 0.9%, and by at most 19%.", "lab_check": "This method missed its lab check. As a share of what measured polycrystals show for each boundary crossed, which is itself uncertain by up to twofold, the median resistance of three to five clean general boundaries was about 110% in Al, 30% in Cu and 30% in Ni. Against less certain measurements it was about 110% in Ag, 50% in Au and 90% in Mo. In Zn the search gave too few boundaries to compare. Earlier studies by this method missed too, as real boundaries in bulk metals resisted more than the calculated ones. These energies haven't been compared with measurements.", "geometry": {"chosen": "At random, from the boundaries with unlike planes on the two sides that fit a small periodic cell, are turned by over 15° and lie over 10° from a symmetric one, leaving out those near Σ3 to Σ11. It stands for a general boundary, but isn't a draw from a real film's.", "lower grain": {"plane": "(5 -14 3)", "along_x": "[-1 -1 -3]"}, "upper grain": {"plane": "(-5 -13 6)", "along_x": "[-1 -1 -3]"}, "disorientation_deg": 40.5, "that_smallest_equivalent_rotation's_axis_from_the_boundary's_normal_deg": 90, "sigma": 23, "largest_strain_of_either_grain_in_the_plane_percent": 0.0, "r²SCAN_lattice_constants_A": [3.305, 3.305, 3.305]}, "energy_J_m2": {"r²SCAN": 1.39, "PBEsol": 1.41, "RPBE": 1.28}, "resistance": {"r²SCAN": {"specific_resistance_fOhm_m2": 0.876, "conductance_per_fOhm_m2": 0.6893, "perfect_crystal's_ballistic_conductance_per_fOhm_m2": {"lower grain": 1.75, "upper grain": 1.73}, "percent_of_channels_reflected": {"lower grain": 60.5, "upper grain": 60.2}, "percent_that_must_reflect_for_want_of_a_channel_at_the_same_wavevector_of_this_cell": {"lower grain": 3.0, "upper grain": 2.0}, "change_in_the_resistance_on_every_other_k_point_percent": -0.2}, "PBEsol": {"specific_resistance_fOhm_m2": 0.809, "conductance_per_fOhm_m2": 0.7304, "perfect_crystal's_ballistic_conductance_per_fOhm_m2": {"lower grain": 1.8, "upper grain": 1.78}, "percent_of_channels_reflected": {"lower grain": 59.3, "upper grain": 58.9}, "percent_that_must_reflect_for_want_of_a_channel_at_the_same_wavevector_of_this_cell": {"lower grain": 3.0, "upper grain": 2.0}, "change_in_the_resistance_on_every_other_k_point_percent": -0.7}, "LAK": {"specific_resistance_fOhm_m2": 0.974, "conductance_per_fOhm_m2": 0.634, "perfect_crystal's_ballistic_conductance_per_fOhm_m2": {"lower grain": 1.67, "upper grain": 1.65}, "percent_of_channels_reflected": {"lower grain": 62.0, "upper grain": 61.5}, "percent_that_must_reflect_for_want_of_a_channel_at_the_same_wavevector_of_this_cell": {"lower grain": 3.0, "upper grain": 2.0}, "change_in_the_resistance_on_every_other_k_point_percent": 0.4}, "PBEsol+SOC": {"specific_resistance_fOhm_m2": 0.822, "conductance_per_fOhm_m2": 0.7219, "perfect_crystal's_ballistic_conductance_per_fOhm_m2": {"lower grain": 1.79, "upper grain": 1.77}, "percent_of_channels_reflected": {"lower grain": 59.6, "upper grain": 59.2}, "percent_that_must_reflect_for_want_of_a_channel_at_the_same_wavevector_of_this_cell": {"lower grain": 2.0, "upper grain": 2.0}, "change_in_the_resistance_on_every_other_k_point_percent": -0.7}}, "its_range_across_methods_as_percent_of_their_mean": 18.9, "resistivity_that_one_such_boundary_across_a_line_every_10_nm_would_add_uOhm_cm": {"r²SCAN": 8.76, "PBEsol": 8.09, "LAK": 9.74, "PBEsol+SOC": 8.22}, "resistance_over_that_of_a_wall_that_scatters_every_electron_at_random": {"r²SCAN": 1.5, "PBEsol": 1.4, "LAK": 1.6, "PBEsol+SOC": 1.5}, "copper_by_the_same_methods": {"of": "the same boundary", "specific_resistance_fOhm_m2": {"r²SCAN": 0.198, "PBEsol": 0.197, "LAK": 0.201}, "this_one's_over_that": {"r²SCAN": 4.4, "PBEsol": 4.1, "LAK": 4.8}}, "another_form_of_this_boundary": {"about": "In r²SCAN, the next form, as the relaxation's mesh ranked them.", "energy_J_m2": 1.42, "specific_resistance_fOhm_m2": 0.895}, "the_boundary": {"about": "In r²SCAN, against the perfect crystal with as many atoms. An atom is disturbed if its dozen or so nearest neighbours lie, as a root mean square, over 0.29 Å from their places on either side.", "repeat's_area_A2": 165.6, "excess_volume_A3_per_A2": 0.24, "disturbed_atoms_per_nm2": 35.0, "thickness_of_their_layer_A": 7.8, "change_in_pairs_within_3.99_A_per_nm2": {"Ta–Ta": -7.2}, "shortest_distances_A": {"Ta–Ta": {"here": 2.6, "in_the_bulk": 2.86}}, "roomiest_hole's_distance_to_its_atoms_A": {"here": 2.22, "in_the_bulk": 1.85}}, "structure": {"repeat_in_the_plane_A": [[10.9608, 0.0, 0.0], [0.9964, 15.1118, 0.0]], "lower_crystal": {"fills_the_heights_below_A": 0.0, "vectors_A": [[-5.4804, 0.0, 0.0], [-0.9964, -15.1118, 0.0], [0.4982, -5.4534, 0.2179]], "atoms_A": [["Ta", 7.971, 2.727, -0.109]]}, "atoms_between_A": [["Ta", 3.986, 12.396, 0.137], ["Ta", 9.467, 12.396, 0.137], ["Ta", 9.974, 6.924, 0.317], ["Ta", 4.493, 6.924, 0.317], ["Ta", 10.455, 1.462, 0.554], ["Ta", 4.974, 1.461, 0.554], ["Ta", 6.478, 11.159, 0.773], ["Ta", 0.998, 11.159, 0.773], ["Ta", 1.502, 5.669, 0.956], ["Ta", 6.982, 5.669, 0.956], ["Ta", 7.467, 0.222, 1.205], ["Ta", 1.987, 0.222, 1.205], ["Ta", 8.973, 9.902, 1.425], ["Ta", 3.492, 9.902, 1.425], ["Ta", 3.984, 4.411, 1.61], ["Ta", 9.464, 4.411, 1.61], ["Ta", 5.472, 14.097, 1.857], ["Ta", 10.952, 14.097, 1.856], ["Ta", 11.461, 8.643, 2.065], ["Ta", 5.981, 8.643, 2.065], ["Ta", 6.484, 3.161, 2.284], ["Ta", 1.003, 3.161, 2.284], ["Ta", 7.967, 12.862, 2.524], ["Ta", 2.486, 12.862, 2.524], ["Ta", 3.006, 7.397, 2.704], ["Ta", 8.486, 7.397, 2.704], ["Ta", 8.953, 1.913, 2.947], ["Ta", 3.473, 1.913, 2.947], ["Ta", 4.978, 11.603, 3.186], ["Ta", 10.458, 11.603, 3.186], ["Ta", 5.511, 6.128, 3.34], ["Ta", 10.991, 6.128, 3.34], ["Ta", 5.933, 0.649, 3.637], ["Ta", 0.453, 0.649, 3.637], ["Ta", 7.508, 10.33, 3.805], ["Ta", 2.027, 10.33, 3.805], ["Ta", 8.02, 4.877, 4.001], ["Ta", 2.54, 4.877, 4.0], ["Ta", 3.984, 14.543, 4.311], ["Ta", 9.465, 14.543, 4.311], ["Ta", 4.51, 9.073, 4.471], ["Ta", 9.991, 9.073, 4.471], ["Ta", 10.511, 3.602, 4.644], ["Ta", 5.03, 3.602, 4.645], ["Ta", 6.471, 13.307, 4.902], ["Ta", 0.991, 13.308, 4.902], ["Ta", 1.55, 7.829, 5.099], ["Ta", 7.03, 7.829, 5.099], ["Ta", 1.973, 2.361, 5.244], ["Ta", 7.453, 2.361, 5.245], ["Ta", 3.487, 12.039, 5.605], ["Ta", 8.968, 12.039, 5.606], ["Ta", 4.071, 6.581, 5.693], ["Ta", 9.552, 6.581, 5.693], ["Ta", 6.069, 10.839, 6.086], ["Ta", 11.55, 10.839, 6.086], ["Ta", 6.509, 5.33, 6.34], ["Ta", 1.029, 5.329, 6.34], ["Ta", 9.733, 1.256, 6.425], ["Ta", 4.252, 1.256, 6.425], ["Ta", 7.825, 14.993, 6.607], ["Ta", 2.344, 14.993, 6.608], ["Ta", 8.431, 9.525, 6.932], ["Ta", 2.951, 9.525, 6.932], ["Ta", 9.09, 4.147, 6.958], ["Ta", 3.61, 4.147, 6.958], ["Ta", 5.007, 13.622, 7.326], ["Ta", 10.487, 13.622, 7.326], ["Ta", 5.494, 8.272, 7.447], ["Ta", 10.975, 8.273, 7.447], ["Ta", 1.068, 2.791, 7.756], ["Ta", 6.547, 2.792, 7.756], ["Ta", 2.741, 6.827, 8.063], ["Ta", 8.222, 6.828, 8.063], ["Ta", 7.691, 12.685, 8.312], ["Ta", 2.21, 12.685, 8.312], ["Ta", 10.735, 10.904, 8.571], ["Ta", 5.254, 10.904, 8.571], ["Ta", 8.061, 0.483, 8.953], ["Ta", 2.58, 0.481, 8.955], ["Ta", 5.362, 5.485, 9.054], ["Ta", 10.842, 5.485, 9.054], ["Ta", 4.01, 2.912, 9.215], ["Ta", 9.492, 2.912, 9.215], ["Ta", 5.32, 0.25, 9.248], ["Ta", 10.799, 0.249, 9.252], ["Ta", 2.774, 10.252, 9.694], ["Ta", 8.254, 10.252, 9.694], ["Ta", 6.645, 7.972, 9.845], ["Ta", 1.164, 7.972, 9.845], ["Ta", 4.453, 12.969, 10.112], ["Ta", 9.933, 12.969, 10.112], ["Ta", 2.46, 5.05, 10.434], ["Ta", 7.94, 5.05, 10.434], ["Ta", 6.554, 2.579, 10.487], ["Ta", 1.074, 2.579, 10.487], ["Ta", 9.384, 7.455, 10.743], ["Ta", 3.904, 7.455, 10.743], ["Ta", 10.854, 9.957, 11.19], ["Ta", 5.374, 9.957, 11.19], ["Ta", 6.946, 12.247, 11.219], ["Ta", 1.466, 12.247, 11.22], ["Ta", 8.227, 14.685, 11.486], ["Ta", 2.746, 14.684, 11.487], ["Ta", 3.54, 1.912, 11.657], ["Ta", 9.02, 1.913, 11.657], ["Ta", 10.366, 4.488, 11.819], ["Ta", 4.886, 4.487, 11.819], ["Ta", 6.403, 6.846, 12.183], ["Ta", 0.922, 6.846, 12.183], ["Ta", 7.897, 9.313, 12.404], ["Ta", 2.417, 9.313, 12.405], ["Ta", 9.353, 11.777, 12.627], ["Ta", 3.872, 11.777, 12.627], ["Ta", 10.896, 14.175, 12.712], ["Ta", 5.415, 14.174, 12.712], ["Ta", 0.47, 1.518, 13.007], ["Ta", 5.95, 1.518, 13.008], ["Ta", 1.952, 3.941, 13.142], ["Ta", 7.433, 3.941, 13.142], ["Ta", 3.42, 6.383, 13.392], ["Ta", 8.9, 6.383, 13.392], ["Ta", 10.381, 8.794, 13.705], ["Ta", 4.901, 8.794, 13.705], ["Ta", 0.909, 11.245, 13.906], ["Ta", 6.389, 11.245, 13.906], ["Ta", 2.42, 13.665, 14.101], ["Ta", 7.901, 13.665, 14.1], ["Ta", 2.943, 0.977, 14.28], ["Ta", 8.423, 0.977, 14.28], ["Ta", 4.43, 3.406, 14.45], ["Ta", 9.91, 3.406, 14.449], ["Ta", 0.431, 5.842, 14.708], ["Ta", 5.911, 5.842, 14.708], ["Ta", 7.402, 8.301, 15.013], ["Ta", 1.922, 8.3, 15.013], ["Ta", 8.891, 10.717, 15.206], ["Ta", 3.41, 10.717, 15.207], ["Ta", 4.919, 13.164, 15.402], ["Ta", 10.4, 13.164, 15.402]], "upper_crystal": {"fills_the_heights_above_A": 15.496, "vectors_A": [[-5.4804, 0.0, 0.0], [-0.9964, -15.1118, 0.0], [1.4946, 2.431, 0.2179]], "atoms_A": [["Ta", 4.919, 13.15, 15.387]]}}, "run_times": ["r²SCAN relaxation of the bulk, in our DFT code (1 atoms): 7 s on one H100.", "search for the boundary's low forms, on the learned potentials NEP89, PET-MAD-XS and PET-MAD, 3 runs: 2,291 to 2,547 s each on 32 vCPUs (AMD EPYC).", "r²SCAN relaxation of a form of the boundary, in our DFT code, 5 runs (280 to 302 atoms): 524 to 1,031 s each on 32 vCPUs (AMD EPYC, AMD EPYC 9755, Intel Xeon).", "r²SCAN single points of the grains' perfect crystals, in our DFT code (1 atoms): 12 s on 16 vCPUs (Intel Xeon).", "r²SCAN single point of the bicrystal, in our DFT code, 2 runs (280 to 294 atoms): 200 to 231 s each on one H100.", "r²SCAN single points of the grains' perfect crystals, in our DFT code (1 atoms): 24 s on one H100.", "PBEsol relaxation of the bulk, in our DFT code (1 atoms): 7 s on one H100.", "PBEsol single point of the bicrystal, in our DFT code (280 atoms): 133 s on one H100.", "PBEsol single points of the grains' perfect crystals, in our DFT code (1 atoms): 13 s on one H100.", "RPBE relaxation of the bulk, in our DFT code (1 atoms): 16 s on one H100.", "RPBE single point of the bicrystal, in our DFT code (280 atoms): 130 s on one H100.", "RPBE single points of the grains' perfect crystals, in our DFT code (1 atoms): 20 s on one H100.", "r²SCAN transmission in our DFT code, 3 runs (340 to 425 atoms): 539 to 605 s each on one H100.", "PBEsol transmission in our DFT code, 2 runs (340 to 416 atoms): 468 to 562 s each on one H100.", "LAK transmission in our DFT code, 2 runs (340 to 416 atoms): 1,052 to 1,647 s each on one H100.", "transmission in our DFT code, with no result as it ran out of memory, 2 runs: 132 to 137 s each on one H100.", "PBEsol+SOC transmission in our DFT code, in which at least one calculation stopped for want of memory, 2 runs: 1,824 to 5,389 s each on 32 vCPUs (Intel Xeon).", "PBEsol+SOC transmission in our DFT code (340 atoms): 5,377 s on one H100."]}